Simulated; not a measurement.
{"film": "amorphous In–Ga–Zn oxide (In:Ga:Zn = 2:1:2)", "defect": "one or two trapped holes", "series": "Trapped holes in amorphous In–Ga–Zn oxide (In:Ga:Zn = 2:1:2), from site to site", "method": "Plane-wave PAW DFT in our DFT code, at the one k-point (¼, ¼, ¼) and at the film's own fixed lattice. r²SCAN found the structures, with the middle of a smooth cutoff at 330 eV in the searches and then at 540 eV. HSE06, DD-PBE0 and HISS are single points at those structures, at 510 eV. DD-PBE0 has 1/ε∞ = 0.265 of exact exchange, by the film's calculated ε∞, and HISS is a double range-separated hybrid. An even number of electrons was relaxed without spin, and then tested for a lower magnetic state in r²SCAN, but not in the hybrids. \"HSE06, relaxed\" is no single point, but has each structure converged again in HSE06. At each charge DFT relaxed starting structures about the site. Where a first round of those gave a form of the wanted sort, with an even number of electrons, a learned potential proposed more. The lowest form of that sort was taken, which needn't be the lowest in the cell. Where hops were searched, it then settled, step by step, into any lower minimum that it reaches with its charge kept, either over less than 0.2 eV or, if that minimum is no hop away, by a way no higher than its lowest hop. The film wasn't annealed about it. No atom comes or goes, and charge 0 is the perfect film. At +2 two O are bonded, as a peroxide. The first starts lay within about 3.5 Å of the chosen O, and were followed wherever they relaxed to. At +1 one hole is trapped, within 4.2 Å of the chosen O, and may lie on other atoms. A single hole counts as trapped if two atoms have at least 0.45 of its spin in r²SCAN, by Hirshfeld's moments. r²SCAN tends to spread a hole, and to distort the film too little about it. It may find none where a hybrid would, and the hybrids' single points may bind one too weakly. That, or a missed form, would make the correlation energy U too low. So a hole was also relaxed in HSE06 directly, with the metals pushed back from one O near the defect, and the spin set there. It began from r²SCAN's lowest minimum, or from the form with no hole, and r²SCAN's starts may include its result. In \"HSE06, relaxed\", levels and comparisons between sites take the lower of the two forms, unless that hole went over 4.2 Å away. Where it's over 0.1 eV the lower, those comparisons leave out the other methods' values that involve this charge, as a film's means always do. They leave out those values in every method where HSE06's hole didn't stay at the defect, and r²SCAN's lies over 0.2 eV above one that spread or went elsewhere. A formation energy has the Fermi level at the same method's conduction edge and has Kumagai and Oba's correction for a charge's images. A level (q/q′) is the Fermi level at which those charges' lowest forms tie. Unless they say otherwise, levels are counted from the same method's conduction edge in the perfect cell, with its atoms at rest, so a positive one is in the band. The valence edge is that cell's highest filled level, and a level under it means that the holes would rather be in the band. Two charges' forms may lie at different places, and what is calculated from both then includes the energy of that move. The edges are from a 2×2×2 mesh through Γ. Electrons that spread over more than a quarter of the atoms are the band's, and give no value. Atoms' charges and spins, lengths and harmonic wavenumbers are r²SCAN's, the last with all but the defect's own atoms held. A free energy adds the ideal gases, those atoms' modes and an O₂'s spin states, less the chosen O's three modes for each O of the film that those atoms include or replace, and no other change in the film's vibrations or edges. To see whether the glass itself had relaxed, each of r²SCAN's forms was undone and relaxed, which can miss a gain. A form one hop away wasn't, and may include one. It's the end of a hop that was recorded, and others may end lower. In, Ga and Zn count as bonded to O, F or N within 2.65, 2.35 and 2.5 Å, and to Cl within 0.35 more. Two anions are bonded within 2.1 Å, or 2.3 with Cl. A metal's count of O leaves out an added O₂. Its bond to O is broken or made if it passes that length by 0.15 Å on both sides. Coordinates are in Å from the middle of the defect's anions, or from the O that has most of a lone hole, as are a form's distances to the chosen site and to other forms. The film's change leaves out any atom that is added or taken out, with its bonds.", "film's_making": "The film is modelled by 7 cubic, periodic and stoichiometric cells of 161 atoms, with no surface and no hydrogen of their own. A learned potential cooled each from a melt, at 10 K/ps from 1,900 to 700 K, at no pressure. 1 more of this film's cells was dropped for beginning to crystallise. r²SCAN relaxed the cells to zero pressure, though a cube keeps a shear stress of about 1 GPa, and aged them: it put a vacancy (neutral, and +2) or a proton at each O, or a hydride beside each metal atom, relaxed, undid that and relaxed again, and kept any form that was over 0.04 eV lower with no O–O or metal–metal bond. A wider search can still find lower ones. A sputtered or ALD film isn't made so, and its structure may differ.", "known_errors": "At 30 sites of ten such defects in three compositions, r²SCAN's search was repeated with up to twice the starts and other random shakes. Of their 55 forms, 51 kept their energy within 0.05 eV. The other four differed by 0.3 to 0.5 eV (20 to 35% of r²SCAN's mean gap), two each way, so a search can miss a lower form. In cells four times as large, relaxed again in r²SCAN at the lower cutoff and with no new search, 55 formation energies moved by 0.13 eV, and 39 levels by 0.12 (root mean squares; both about 9% of that gap). Those of charged added O, of two holes and of two trapped electrons moved by up to 0.5. One lone hole spread further there. At the same structures, 16 r²SCAN levels differed in VASP by 0.04 eV, and 47 formation energies by 0.08 (root mean squares; 3 and 6% of that gap). From each method's conduction edge, 27 two-electron levels of added O, and of N, F or Cl in an O's place, lay on average 0.60 eV higher in r²SCAN than in the RPA with G₀W₀'s edge, and 0.42 higher in HSE06 (20 and 14% of G₀W₀'s gap). DD-PBE0's and HISS's differed from the RPA's by 2 and 4% of it (root mean squares).", "lab_check": "No energy or level of this defect in an amorphous film was compared with a measurement, so those and their trends with composition are unchecked. We found no sound measured energy of a peroxide of In, Ga or Zn. In crystals, the enthalpies of making Li₂O₂, SrO₂ and BaO₂ from their metals' oxides and O₂ were compared with measured ones, at 298 K and with r²SCAN's harmonic modes. HSE06's were too high by 0.29 eV for each added O (a root mean square; 49% of their size), which misses our bar of 0.2 eV, DD-PBE0's by 49%, HISS's by 41% and r²SCAN's by 27%. HSE06's changes between metals were off by 17% of the measured changes, within our bar of 50%. In crystalline β-Ga₂O₃ a spin resonance is put down to a hole that traps itself on one O, though that is disputed. r²SCAN's search found none there, which is a miss. HSE06's direct relaxation was added after that, and so doesn't count, but traps one, with its level 0.14 eV (3% of the gap) over the valence edge. HSE06's gap of amorphous InGaZnO₄ is 21% under measured ones, and DD-PBE0's and HISS's are 8 to 9% over.", "cell": {"atoms": "In28 Ga14 Zn28 O91", "side_Å": 12.74, "film's_density_g/cm³": 6.03}, "site": "cell 1, site 130, an O that was chosen for having the largest share of its cell's highest filled level in r²SCAN", "that_O_in_the_perfect_film": {"its_metals_(and_how_many_O_each_has)": "Ga at 1.90 Å (5 O), Zn at 1.94 Å (5 O), Zn at 2.04 Å (5 O), In at 2.11 Å (5 O)", "Bader_charge_e": -1.29, "electron's_potential_energy_over_the_mean_at_O_eV": -0.11, "atoms_within_3.5_Å_of_it_xyz": "O 0.00 0.00 0.00; Ga 0.49 0.71 -1.69; Zn -0.88 1.51 0.84; Zn 1.59 -0.69 1.06; In -0.54 -2.01 -0.38; O 0.03 2.51 -0.67; O 0.23 -1.18 -2.33; O 0.18 -2.04 1.72; O 2.28 1.02 -1.38; O -1.73 0.50 2.35; O 2.21 -2.04 -0.56; O 2.29 1.29 1.68; O -3.12 0.98 -0.04; O -2.61 -2.13 -0.19; Zn -0.89 -1.16 3.05; In 2.11 2.73 -0.06; O -0.37 1.19 -3.26"}, "cell's_gap_eV": {"r²SCAN": 1.28, "HSE06": 2.4, "DD-PBE0": 3.24, "HISS": 3.3, "HSE06, relaxed": 2.45}, "calculated_static_permittivity_in_the_correction": 13.2, "charges": [{"charge": "+2", "starting_structures": "48, of which 4 shared their charge with a band, or had no bond to hold it", "it_is": "a peroxide ion", "bonds": ["O–O at 1.519 Å"], "its_anions": [{"atom": "O", "its_metals_(and_how_many_O_each_has)": "Zn at 1.94 Å (5 O), Zn at 2.06 Å (4 O), Zn at 2.48 Å (5 O)", "Bader_charge_e": -0.71}, {"atom": "O", "its_metals_(and_how_many_O_each_has)": "Zn at 2.02 Å (5 O), Ga at 2.17 Å (5 O), Zn at 2.25 Å (5 O), Zn at 2.48 Å (5 O)", "Bader_charge_e": -0.74}], "from_the_chosen_site_Å": 3.33, "film's_change": {"furthest_move": "O by 0.87 Å", "move_over_0.5_Å": "6 O, 2 Zn and 2 In", "bonds_broken": "4 In–O, 1 Ga–O and 3 Zn–O", "bonds_made": "3 In–O and 3 Zn–O"}, "atoms_within_3.5_Å_xyz": "O -0.17 -0.29 -0.68; O 0.17 0.29 0.68; Zn 1.72 -0.37 -1.14; Zn -1.50 1.42 0.52; Zn -0.75 -2.22 -1.13; Zn 1.29 2.24 0.72; O -2.59 -0.26 0.83; Ga 1.04 -0.37 2.56; O 2.60 1.23 -0.46; O 1.90 -2.23 -0.36; Zn -1.75 -1.77 1.65; O -0.48 3.11 0.79; O 0.02 -1.92 2.62; O 0.93 1.49 2.74; In -3.14 -0.32 -1.30; O -2.78 1.73 -0.99; O -1.03 -3.31 0.44", "its_own_atoms'_wavenumbers_cm⁻¹": [782, 453, 421, 358, 291, 210], "formation_energy_eV": {"r²SCAN": 2.84, "HSE06": 3.22, "DD-PBE0": 3.97, "HISS": 4.23, "HSE06, relaxed": 3.23}, "of_which_the_images'_correction_in_r²SCAN_eV": 0.41}, {"charge": "+1", "starting_structures": "11, of which 10 spread the hole over many atoms", "atoms_with_at_least_0.1_of_the_hole's_spin": [{"atom": "O", "its_metals_(and_how_many_O_each_has)": "Ga at 1.96 Å (5 O), Zn at 2.01 Å (5 O), Zn at 2.12 Å (5 O), Zn at 2.16 Å (5 O)", "Bader_charge_e": -1.02, "spin": 0.48}, {"atom": "O", "its_metals_(and_how_many_O_each_has)": "Ga at 1.92 Å (5 O), In at 2.16 Å (6 O), In at 2.20 Å (6 O), Zn at 2.36 Å (5 O)", "Bader_charge_e": -1.19, "spin": 0.24, "from_the_first_Å": 2.35}], "from_the_chosen_site_Å": 3.95, "film's_change": {"furthest_move": "O by 0.70 Å", "move_over_0.5_Å": "3 O, 1 In and 1 Zn", "bonds_broken": "3 In–O, 1 Ga–O and 3 Zn–O", "bonds_made": "1 In–O and 2 Zn–O"}, "atoms_within_3.5_Å_xyz": "O 0.00 0.00 0.00; Ga 0.58 -0.74 1.72; Zn -1.65 0.82 -0.80; Zn 0.97 -0.65 -1.77; Zn 0.85 1.98 -0.15; O 0.40 1.15 2.01; O -0.92 -0.59 -2.33; O 2.13 0.91 -1.33; O -0.95 2.70 -0.18; O 2.41 -1.01 1.22; O -0.47 -2.28 1.74; O -3.00 -0.61 -0.12; O 1.27 -2.57 -1.14; Zn -2.23 -2.11 0.78; Zn 3.29 0.49 0.29", "formation_energy_eV": {"r²SCAN": 1.36, "HSE06": 1.9, "DD-PBE0": 2.3, "HISS": 2.6, "HSE06, relaxed": 1.86}, "of_which_the_images'_correction_in_r²SCAN_eV": 0.11, "the_hole_as_it_relaxed_in_HSE06_directly,_with_that_method's_lengths_and_spins": {"atoms_with_at_least_0.1_of_the_hole's_spin": [{"atom": "O", "its_metals_(and_how_many_O_each_has)": "Ga at 1.94 Å (5 O), Zn at 2.01 Å (5 O), Zn at 2.22 Å (5 O), Zn at 2.29 Å (5 O)", "spin": 0.62}, {"atom": "O", "its_metals_(and_how_many_O_each_has)": "Ga at 1.93 Å (5 O), In at 2.16 Å (6 O), In at 2.20 Å (6 O), Zn at 2.33 Å (5 O)", "spin": 0.25, "from_the_first_Å": 2.26}], "from_the_chosen_site_Å": 3.95, "from_the_other_charges'_forms_Å": {"+2": 1.1}, "film's_change": {"furthest_move": "O by 0.66 Å", "move_over_0.5_Å": "3 O, 1 Zn and 1 In", "bonds_broken": "3 In–O, 1 Ga–O and 2 Zn–O", "bonds_made": "1 In–O and 3 Zn–O"}, "formation_energy_eV": {"HSE06, relaxed": 1.86}}}], "between_the_charges'_forms_in_r²SCAN_Å": {"+2 and +1": 1.1}, "levels_from_the_conduction_edge_eV": {"(+2/0)": {"r²SCAN": -1.42, "HSE06": -1.61, "DD-PBE0": -1.98, "HISS": -2.11, "HSE06, relaxed": -1.61}, "(+2/+1)": {"r²SCAN": -1.48, "HSE06": -1.32, "DD-PBE0": -1.67, "HISS": -1.63, "HSE06, relaxed": -1.37}, "(+1/0)": {"r²SCAN": -1.36, "HSE06": -1.9, "DD-PBE0": -2.3, "HISS": -2.6, "HSE06, relaxed": -1.86}}, "those_levels_over_the_valence_edge_eV": {"(+2/0)": {"r²SCAN": -0.14, "HSE06": 0.79, "DD-PBE0": 1.25, "HISS": 1.18, "HSE06, relaxed": 0.84}, "(+2/+1)": {"r²SCAN": -0.2, "HSE06": 1.07, "DD-PBE0": 1.57, "HISS": 1.67, "HSE06, relaxed": 1.08}, "(+1/0)": {"r²SCAN": -0.08, "HSE06": 0.5, "DD-PBE0": 0.94, "HISS": 0.69, "HSE06, relaxed": 0.59}}, "correlation_energy_U,_the_second_electron's_level_less_the_first's_eV": {"r²SCAN": 0.12, "HSE06": -0.58, "DD-PBE0": -0.63, "HISS": -0.97, "HSE06, relaxed": -0.49}, "notes": ["At charge +2, the film doesn't go back once the defect is undone, but in r²SCAN stays 0.08 eV over where it began.", "At charge +1, the film doesn't go back once the defect is undone, but in r²SCAN stays 0.08 eV over where it began.", "In r²SCAN the level (+2/0) is under the valence edge, so that charge's holes would rather be in the band.", "In r²SCAN the level (+2/+1) is under the valence edge, so that charge's holes would rather be in the band.", "In r²SCAN the level (+1/0) is under the valence edge, so that charge's holes would rather be in the band."], "note_on_the_runs": "A run of rough relaxations has up to four, with the time of all and the steps of the longest.", "run_times": ["rough r²SCAN relaxations of a search, in our DFT code, 32 runs (161 atoms): 100 to 2,215 s each on 4 vCPUs (AMD EPYC, Intel Xeon).", "relaxations with a learned potential, and not DFT (161 atoms): 8 s on one shared H100.", "r²SCAN relaxation and single point, in our DFT code, 4 runs (161 atoms): 170 to 970 s each on 8 vCPUs (AMD EPYC, Intel Xeon).", "single points in HSE06, DD-PBE0, HISS, with the search for lower states, in our DFT code, 2 runs (161 atoms): 44 to 118 s each on one H100.", "HSE06 relaxation and single point, in our DFT code, 3 runs (161 atoms): 32 to 67 s each on one H100.", "r²SCAN force constants by finite differences, in our DFT code, 2 runs (161 atoms): 196 to 328 s each on 8 vCPUs (AMD EPYC).", "r²SCAN relaxation and single point, in our DFT code (161 atoms): 17 s on one H200.", "rough r²SCAN relaxations of a search, in our DFT code (161 atoms): 8 s on one H200.", "single points in HSE06, DD-PBE0, HISS, with the search for lower states, in our DFT code (161 atoms): 44 s on one H200.", "HSE06 relaxation and single point, in our DFT code (161 atoms): 26 s on one H200.", "single points in r²SCAN, HSE06, DD-PBE0, HISS, with the search for lower states, in our DFT code (161 atoms): 134 s on one H200.", "single points in HSE06, with the search for lower states, in our DFT code (161 atoms): 34 s on one H200."]}